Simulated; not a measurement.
{"material": "amorphous In₂O₃", "defect": "Ag in place of In", "method": "These results are calculated by density functional theory, in the hybrid HSE06 unless a key names another functional. The film is modelled by 6 periodic cells, with no surface, which were chosen from 8 for a low energy and a wide gap. First the learned potential PET-MAD-S 1.6 quenched them from the melt at about 60 K/ps, with springs to keep hot anions from pairing. r²SCAN then aged each by keeping whichever of over 100 local disturbances lowered it, and r²SCAN+rVV10 relaxed it to zero stress. Plain r²SCAN then relaxed its atoms once more. Each site is a random In atom of a cell. The film only relaxes about the defect, and isn't melted or annealed with it, so an impurity that was there during growth may be bonded otherwise. Our plane-wave PAW DFT code relaxed each charge at fixed volume and spin, first in r²SCAN (500 eV) from distorted starts and from the neighbouring charges' structures, and then in HSE06 (450 eV) from the best of those, at the k-point (¼, ¼, ¼), with Γ too for the band edges. Spin–orbit coupling and zero-point motion are left out. Charged cells have Kumagai and Oba's correction, and vertical levels that of Gake et al., both in our own code, with the film's dielectric constants from perturbation theory in r²SCAN, at Γ in one to three of its cells.", "known_error": "In our tests, mostly on vacancies, H and main-group guests in oxides and nitrides, a site's thermodynamic level in HSE06 moved by 0.05 eV in VASP at the same structures (root mean square), by 0.2 in a cell four times as large, and by 0.2 with 60% more starts, which moved a mean of six sites by 0.1. Most hardly moved, and a few by 1 eV or more. Those starts moved HSE06's vertical levels by 0.4 eV, and formation energies in both HSE06 and r²SCAN by 0.2, apart from two sites in Si₃N₄. Where we compared them, HSE06's gaps of such cells lay from about 1.5 eV under measured ones (SiO₂ and AlN) to about 1 over (Nb₂O₅), so whether a level near an edge is in a real film's gap isn't settled.", "check_against_measurements": "In HSE06, eleven vertical levels in amorphous oxides were 0.9 eV from measured absorption, photoemission and detrapping energies (root mean square), which misses our bar of 0.6, though an absorption also has the attraction that these leave out. The error in a change was 1.2 eV, against 2.1 for predicting none. HSE06's thermodynamic levels in two silicate glasses failed against redox potentials in melts: under 80% of pairs were in order, and changes were worse than predicting none. A melt compensates each charge and these cells don't, and the errors follow the defect's charge, by about 1 eV for each unit.", "definitions": "A level is the Fermi level at which two relaxed charges are equal in energy, whatever barrier lies between them. A vertical level keeps the atoms of its first charge, and has no attraction between electron and hole. Each method's edges are its own highest filled and lowest empty levels of the same cell with nothing added. They can be tail states, and they and the film's own traps can lie on the miscoordinated atoms that a fast quench leaves. U is the level at which a charge gains an electron less that at which it loses one. It is given only at sites where every carrier is on or beside the defect, and the spin on the Ag changes in both steps with no bond between anions made or broken, so its mean needn't be the difference of the mean levels. A carrier counts as spread if under about half of it lies in a sphere of 15 atoms' volume. So small a cell can't hold a shallow, hydrogen-like state. A state with no unpaired electron is spin-restricted. Each method has its own state of each charge, which is the lowest that it found, except that one with a spread carrier has to be 0.7 eV lower to count, and one with a carrier trapped elsewhere 0.5 eV. Charges that weren't tried can be lower, as the film itself can trap further carriers. A bond is any contact within 0.45 Å of the covalent radii's sum that no third atom bridges at over 80°. Formation energies have the Fermi level at the method's own valence edge, and exchange atoms with fcc Ag and tetragonal In. They leave out what the glass itself gained, where undoing the defect shows a gain. If the Ag held all the change, its formal valence would be the charge plus 3. An atom's spin or share is that in its Voronoi cell.", "charges_tried": ["+1", "0", "−1", "−2"], "site": "6 of 6", "place_angstrom": [7.15, 8.45, 10.65], "bonds_of_the_In_that_was_there_in_r2scan": "O at 2.10, O at 2.10, O at 2.21, O at 2.22, O at 2.26, O at 2.46 Å", "the_host_cells_atoms_by_number_of_bonds_in_r2scan": {"In": {"4": 2, "5": 14, "6": 26}, "O": {"3": 18, "4": 45}}, "structure_before_relaxing_made_from_the_r2scan_host": {"lattice_angstrom": [[11.259, -0.035, -0.654], [-0.027, 11.028, 0.091], [-0.638, 0.089, 11.024]], "positions_angstrom": {"In1": [0.72, 10.88, 9.2], "In2": [4.49, 6.58, 10.65], "In3": [0.12, 1.04, 3.7], "In4": [6.17, 4.48, 4.5], "In5": [6.63, -0.08, 4.91], "In6": [7.61, 6.42, 7.94], "In7": [10.41, 7.83, 2.29], "In8": [1.18, 4.99, 9.66], "In9": [8.27, 10.17, 2.39], "In10": [10.81, 8.02, 9.07], "In11": [3.63, 9.6, 10.62], "In12": [7.71, 7.74, 4.87], "In13": [8.23, 2.53, 2.06], "In14": [1.79, 7.67, 4.61], "In15": [1.99, 6.27, 1.59], "In16": [2.97, 4.67, 5.1], "In17": [6.49, 0.82, 10.46], "In18": [0.87, 2.53, 6.79], "In19": [9.32, 2.75, 8.66], "In20": [5.06, 8.12, 2.64], "In21": [4.71, 7.29, 5.83], "In22": [-0.7, 5.95, 6.53], "In23": [1.87, 10.05, 2.02], "In24": [1.62, 2.41, 0.79], "In25": [3.01, 10.61, 6.04], "In26": [4.08, 4.63, 8.11], "In27": [4.63, 3.55, 1.15], "In28": [5.5, 9.62, 8.06], "In29": [9.04, 2.07, 5.19], "In30": [2.17, 7.76, 7.84], "In31": [10.31, 10.77, -0.1], "In32": [6.56, 4.09, 10.12], "In33": [7.63, 5.96, 1.83], "In34": [10.71, 9.65, 5.24], "In35": [3.25, 1.99, 3.69], "In36": [8.71, 10.1, 7.73], "In37": [10.16, 5.12, -0.29], "In38": [6.27, 1.98, 7.12], "In39": [0.11, 4.35, 3.65], "In40": [3.28, 1.84, 8.97], "In41": [5.28, 0.47, 1.94], "O42": [10.8, 5.76, 1.65], "O43": [1.98, 3.65, 8.28], "O44": [2.46, 2.71, 5.44], "O45": [6.4, 7.57, 1.16], "O46": [0.03, 9.66, 11.04], "O47": [4.36, 3.42, 9.99], "O48": [8.71, 8.06, 8.79], "O49": [2.01, 0.73, 7.52], "O50": [0.33, 6.61, 8.25], "O51": [1.97, 5.71, 3.6], "O52": [1.72, 1.25, 10.27], "O53": [8.78, 3.69, 0.42], "O54": [10.75, 9.52, 7.48], "O55": [9.86, 0.67, 8.89], "O56": [3.73, 7.26, 1.06], "O57": [8.85, 0.79, 0.81], "O58": [7.88, 0.71, 6.55], "O59": [6.47, 7.98, 6.83], "O60": [3.58, 1.78, 1.6], "O61": [7.17, 2.28, 9.05], "O62": [5.83, 5.66, 8.89], "O63": [2.01, 9.12, 9.42], "O64": [6.0, 6.63, 4.13], "O65": [10.35, 10.03, 3.13], "O66": [0.6, 0.63, 1.64], "O67": [1.29, 2.82, 2.88], "O68": [7.2, 10.22, 9.25], "O69": [0.07, 6.41, 10.91], "O70": [4.99, 0.82, 3.92], "O71": [8.54, 7.45, 2.99], "O72": [7.96, 0.91, 3.56], "O73": [4.39, 3.87, 3.46], "O74": [1.46, 9.16, 6.14], "O75": [-1.11, 3.02, 7.43], "O76": [10.92, 0.86, 5.14], "O77": [4.58, 0.19, 9.49], "O78": [11.7, 4.45, 5.03], "O79": [3.84, 8.84, 7.1], "O80": [8.66, 9.43, 5.66], "O81": [3.89, 9.91, 1.58], "O82": [-0.4, 3.61, 10.58], "O83": [6.63, 9.36, 3.66], "O84": [3.76, 8.4, 4.26], "O85": [5.19, 0.07, 6.49], "O86": [10.0, 2.68, 3.29], "O87": [10.95, 7.44, 4.43], "O88": [6.58, 10.27, 0.96], "O89": [7.65, 4.31, 3.07], "O90": [8.5, 6.41, -0.04], "O91": [9.36, 9.09, 0.81], "O92": [2.63, 6.5, 6.2], "O93": [7.21, 3.11, 5.65], "O94": [1.22, 8.18, 2.58], "O95": [2.67, 4.4, 0.62], "O96": [8.54, 6.17, 6.06], "O97": [4.43, 2.69, 7.41], "O98": [2.13, 0.1, 3.97], "O99": [5.13, 8.39, 9.74], "O100": [6.36, 2.08, 1.05], "O101": [3.0, 6.17, 9.16], "O102": [8.54, 4.75, 8.85], "O103": [4.83, 5.14, 6.11], "O104": [6.05, 4.98, 0.72], "Ag105": [7.15, 8.45, 10.65]}}, "gap_in_hse06_ev": 1.91, "gap_in_r2scan_ev": 0.88, "levels": [{"charges": "+1/0", "above_valence_edge_in_hse06_ev": 0.81, "below_conduction_edge_in_hse06_ev": 1.11, "above_valence_edge_in_r2scan_ev": 0.14}, {"charges": "0/−1", "above_valence_edge_in_hse06_ev": 1.19, "below_conduction_edge_in_hse06_ev": 0.72, "above_valence_edge_in_r2scan_ev": 0.7}, {"charges": "−1/−2", "above_valence_edge_in_hse06_ev": 2.05, "below_conduction_edge_in_hse06_ev": -0.14, "above_valence_edge_in_r2scan_ev": 1.5, "notes_on_hse06": ["Here it lies above the conduction edge, so charge −2 is at best metastable."]}], "vertical_levels": [{"from_charge": "+1", "to_charge": "0", "above_valence_edge_in_hse06_ev": 2.03, "below_conduction_edge_in_hse06_ev": -0.11, "notes_on_hse06": ["Here it lies within the conduction band."]}, {"from_charge": "0", "to_charge": "−1", "above_valence_edge_in_hse06_ev": 2.23, "below_conduction_edge_in_hse06_ev": -0.32, "notes_on_hse06": ["Here it lies within the conduction band."]}, {"from_charge": "−1", "to_charge": "0", "above_valence_edge_in_hse06_ev": 0.32, "below_conduction_edge_in_hse06_ev": 1.59}, {"from_charge": "−1", "to_charge": "−2", "above_valence_edge_in_hse06_ev": 3.09, "below_conduction_edge_in_hse06_ev": -1.18, "notes_on_hse06": ["Here it lies within the conduction band."]}, {"from_charge": "−2", "to_charge": "−1", "above_valence_edge_in_hse06_ev": 1.0, "below_conduction_edge_in_hse06_ev": 0.91}], "u_by_charge_in_hse06_ev": {"0": 0.38, "−1": 0.86}, "states_in_hse06": [{"charge": "+1", "unpaired_electrons": 1, "carriers": "on or beside the defect", "lowest_of_the_charges_tried_at_fermi_levels": "below 0.81 eV", "formation_energy_in_r2scan_ev": 4.98, "correction_included_in_hse06_ev": 0.12, "bonds_of_the_added_Ag": "O at 1.98, O at 2.01, O at 2.02, O at 2.07, O at 2.40, O at 2.54 Å", "atoms_with_most_spin": [{"atom": "O90", "spin": 0.8, "from_the_added_atom_angstrom": 2.5, "bonds": "In at 2.15, In at 2.18, Ag at 2.54 Å"}, {"atom": "O53", "spin": 0.11, "from_the_added_atom_angstrom": 4.9, "bonds": "In at 2.10, In at 2.13, In at 2.14, In at 2.44 Å"}], "other_minima": [{"uncorrected_energy_over_this_in_hse06_ev": 0.05, "unpaired_electrons": 1, "carriers": "some trapped elsewhere in the film"}, {"uncorrected_energy_over_this_in_hse06_ev": 0.05, "unpaired_electrons": 3, "carriers": "some trapped elsewhere in the film"}, {"uncorrected_energy_over_this_in_hse06_ev": 0.45, "unpaired_electrons": 3}], "unpaired_electrons_tried_in_either_method": [1, 3], "starts": {"HSE06": 7, "r²SCAN": 17}, "largest_force_ev_per_angstrom": 0.012, "relaxed_positions_of_atoms_that_moved_over_0.15_angstrom": {"In11": [3.47, 9.83, 10.55], "In37": [10.29, 5.04, -0.31], "O48": [8.86, 8.03, 8.66], "O52": [1.81, 1.13, 10.29], "O53": [8.66, 3.98, 0.56], "O56": [3.82, 7.15, 1.2], "O71": [8.61, 7.21, 3.03], "O75": [-1.12, 2.85, 7.45], "O78": [11.54, 4.44, 5.05], "O88": [6.51, 10.41, 1.08], "O91": [9.15, 9.02, 0.79], "O99": [5.04, 8.52, 9.86], "Ag105": [6.81, 8.73, 10.78]}}, {"charge": "0", "unpaired_electrons": 2, "carriers": "on or beside the defect", "lowest_of_the_charges_tried_at_fermi_levels": "above 0.81 eV and below 1.19 eV", "formation_energy_in_r2scan_ev": 5.12, "bonds_of_the_added_Ag": "O at 2.10, O at 2.13, O at 2.16, O at 2.21, O at 2.39, O at 2.55 Å", "atoms_with_most_spin": [{"atom": "Ag105", "spin": 0.63}, {"atom": "O90", "spin": 0.48, "from_the_added_atom_angstrom": 2.2, "bonds": "In at 2.14, Ag at 2.16, In at 2.17 Å"}, {"atom": "O45", "spin": 0.34, "from_the_added_atom_angstrom": 2.1, "bonds": "In at 2.09, Ag at 2.13, In at 2.17, In at 2.30 Å"}, {"atom": "O91", "spin": 0.2, "from_the_added_atom_angstrom": 2.1, "bonds": "Ag at 2.10, In at 2.16, In at 2.18, In at 2.20 Å"}], "other_minima": [{"uncorrected_energy_over_this_in_hse06_ev": 0.05, "unpaired_electrons": 0}, {"uncorrected_energy_over_this_in_hse06_ev": 0.23, "unpaired_electrons": 0}], "unpaired_electrons_tried_in_either_method": [0, 2], "starts": {"HSE06": 5, "r²SCAN": 22}, "largest_force_ev_per_angstrom": 0.008, "relaxed_positions_of_atoms_that_moved_over_0.15_angstrom": {"O48": [8.82, 8.07, 8.7], "O53": [8.69, 3.91, 0.54], "O71": [8.61, 7.21, 3.05], "Ag105": [7.05, 8.51, 10.77]}}, {"charge": "−1", "unpaired_electrons": 1, "carriers": "on or beside the defect", "lowest_of_the_charges_tried_at_fermi_levels": "above 1.19 eV", "formation_energy_in_r2scan_ev": 5.82, "correction_included_in_hse06_ev": 0.11, "bonds_of_the_added_Ag": "O at 2.04, O at 2.26, O at 2.28, O at 2.29, O at 2.52 Å", "atoms_with_most_spin": [{"atom": "Ag105", "spin": 0.45}, {"atom": "O90", "spin": 0.26, "from_the_added_atom_angstrom": 2.0, "bonds": "Ag at 2.04, In at 2.10, In at 2.11 Å"}, {"atom": "O48", "spin": 0.1, "from_the_added_atom_angstrom": 2.3, "bonds": "In at 2.12, In at 2.14, Ag at 2.29, In at 2.30 Å"}], "unpaired_electrons_tried_in_either_method": [1], "starts": {"HSE06": 1, "r²SCAN": 11}, "largest_force_ev_per_angstrom": 0.032, "relaxed_positions_of_atoms_that_moved_over_0.15_angstrom": {"O48": [8.85, 8.01, 8.67], "O99": [4.88, 8.44, 9.68], "Ag105": [7.37, 8.3, 10.39]}}, {"charge": "−2", "unpaired_electrons": 0, "carriers": "on or beside the defect", "formation_energy_in_r2scan_ev": 7.32, "correction_included_in_hse06_ev": 0.45, "bonds_of_the_added_Ag": "O at 2.33, O at 2.33, O at 2.46, O at 2.49, O at 2.51, O at 2.51 Å", "other_minima": [{"uncorrected_energy_over_this_in_hse06_ev": 1.05, "unpaired_electrons": 2, "carriers": "some away from the defect"}], "unpaired_electrons_tried_in_either_method": [0, 2], "starts": {"HSE06": 2, "r²SCAN": 12}, "largest_force_ev_per_angstrom": 0.019, "relaxed_positions_of_atoms_that_moved_over_0.15_angstrom": {"In11": [3.54, 9.75, 10.59], "In32": [6.75, 4.26, 10.18], "O48": [8.9, 8.06, 8.63], "O53": [9.01, 3.41, 0.28], "O68": [7.16, 10.39, 9.05], "O75": [-1.16, 2.85, 7.5], "O78": [11.5, 4.44, 5.09], "O90": [8.47, 6.08, 0.01], "O99": [4.8, 8.44, 9.68], "Ag105": [7.19, 8.33, 10.44]}}]}